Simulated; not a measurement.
{"formula": "LaPdZn2Ga", "space_group": "Imm2", "property": "plasma frequency and Fermi velocity", "method": {"name": "r²SCAN", "program": "The DFT code and BoltzTraP2 26.3.1", "known_error": "In our tests on 28 metals, its plasma frequencies missed the measured ones by 13% in the median and were mostly too high, most of all in the magnets Fe and FeSn, at 1.7 and 2.6 times the measured."}, "notes": ["BoltzTraP2 interpolated the bands from 320 irreducible k-points. The sums over the Fermi surface are at 300 K, without spin–orbit coupling. The plasma frequency is Drude's, unscreened. All electrons are taken to have one mean free path λ, which isn't calculated. Correlations that make electrons heavier are left out."], "structure": {"cell": {"a": 4.465, "b": 4.517, "c": 9.664}, "sites": [["La", "2a", 0, 0, 0], ["Pd", "2b", 0, 0.5, 0.2576], ["Zn", "2a", 0, 0, 0.6299], ["Zn", "2b", 0, 0.5, 0.7494], ["Ga", "2a", 0, 0, 0.3741]], "relaxed_in": "r²SCAN", "starting_structure": "a calculated one from the Alexandria database"}, "values": {"plasma_frequency_eV": 4.32, "rms_fermi_velocity_1e5_m_per_s": 5.07, "resistivity_times_mean_free_path_1e-16_ohm_m2": 15.2, "lowest_plasma_frequency_eV": 4.12, "highest_plasma_frequency_eV": 4.49, "resistivity_times_mean_free_path_along_best_axis_1e-16_ohm_m2": 13.5, "resistivity_times_mean_free_path_along_worst_axis_1e-16_ohm_m2": 17.5}, "ground_state": {"method": "r²SCAN", "program": "dft", "energy_above_hull_meV_per_atom": 61, "magnetic_order": "none"}, "notes_on_the_results": {"notes": ["The plasma frequency is 4.49 eV along a, 4.35 along b and 4.12 along c, with a root mean square of 4.32. On their own k-mesh, these sums have 0.54 states per eV and atom at the Fermi level.", "The resistivity times λ is 13.5 × 10⁻¹⁶ Ω m² along a, 15.2 along b and 17.5 along c, with a harmonic mean of 15.2."]}, "run_times": {"this_property": ["r²SCAN single point with band energies, 3 runs (5 atoms, 432 k-points): from 23 s (bands at 152 k-points) to 71 s (bands at 320 k-points) on 4 vCPUs (Intel Xeon), summing to 2.5 min.", "BoltzTraP2, band interpolation and Boltzmann transport, 2 runs (5 atoms, 4 bands): 6 s (320 irreducible k-points) and 7 s (152 irreducible k-points) on 4 vCPUs (AMD EPYC).", "Together these used 11 vCPU-minutes."]}}